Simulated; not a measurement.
{"formula": "LiTl2SnBr5", "space_group": "Cmc2_1", "property": "refractive index and optical absorption", "method": {"name": "r²SCAN+rVV10 by independent particles, moved to HSE06's gap, without excitons, local fields, phonons or spin–orbit coupling", "program": "dft", "known_error": "In our tests on 54 crystals with direct gaps over 1.2 eV, it missed the refractive index measured below the gap by 3% on average, while Abbe numbers were about a quarter too high, and absorption near the edge was often only half the measured."}, "notes": ["If p, d or f levels of Tl form a band edge, spin–orbit coupling mixes them, which can brighten a weak or forbidden transition, though not one that parity forbids, and can shrink the spread between polarisations.", "The onsets share the error of HSE06's gap. In our tests on 150 semiconductors to which it gave 1 to 4 eV, HSE06 missed the measured gap by 0.3 eV on average, and was up to about 1 eV too narrow in ionic ones.", "In our tests on five halides of Tl or Pb, HSE06's gap with the coupling was 0.4 to 1.0 eV narrower than the measured one.", "Coordinates of k are in the reciprocal axes of the conventional cell.", "The remaining notes are on the crystal's structure and ground state.", "Without spin–orbit coupling, the gap in r²SCAN+rVV10 of a halide of Tl or Pb is typically about 10% too narrow.", "With spin–orbit coupling a gap in r²SCAN+rVV10 is usually too narrow, so it needn't be nearer the real one than the gap without."], "caution": "Some of these results are doubtful; see the notes after them.", "values": {"refractive_index_at_long_wavelengths": 2.2, "electronic_permittivity": 4.85, "refractive_index_at_589_nm": 2.33, "refractive_index_at_589_nm_by_polarisation": {"along a": 2.37, "along b": 2.31, "along c": 2.3}, "birefringence_at_long_wavelengths": 0.058, "birefringence_at_589_nm": 0.064, "abbe_number": 13, "onset_of_direct_absorption_at_1_per_μm_eV": 3.08, "onset_above_band_gap_eV": 0.22, "onset_of_direct_absorption_at_10_per_μm_eV": 3.71, "direct_absorption_at_589_nm_per_μm": 0, "efficiency_of_an_ideal_solar_cell_0.5_μm_thick_by_direct_absorption_percent": 3.1}, "structure": {"cell": {"a": 4.392, "b": 18.762, "c": 13.461}, "sites": [["Li", "4a", 0, 0.0399, 0], ["Tl", "4a", 0, 0.3731, 0.0823], ["Tl", "4a", 0, 0.3979, 0.7311], ["Sn", "4a", 0, 0.3111, 0.3773], ["Br", "4a", 0, 0.0145, 0.6678], ["Br", "4a", 0, 0.166, 0.4045], ["Br", "4a", 0, 0.1769, 0.0314], ["Br", "4a", 0, 0.2156, 0.7325], ["Br", "4a", 0, 0.4886, 0.4192]], "relaxed_in": "r²SCAN+rVV10", "starting_structure": "a calculated one from the Alexandria database"}, "ground_state": {"method": "r²SCAN+rVV10", "program": "dft", "energy_above_hull_meV_per_atom": 18, "magnetic_order": "none"}, "notes_on_the_results": {"notes": ["Every transition is moved up by 0.43 eV, which makes the least direct gap 3.07 eV, as in HSE06. The band gap in HSE06 is 2.85 eV, and without phonons nothing is absorbed between the two.", "The transition across r²SCAN+rVV10's least direct gap, at the zone-boundary point k = (0, 1, 0), is weak: its Kane energy 2|p|²/m is 0.92 eV, as a mean over polarisations (0.00 along a, 0.00 along b and 2.8 along c). The first transition at that point whose mean Kane energy is 1 eV or more lies 1.24 eV higher.", "Some polarisation reaches 1 per μm at 3.07 eV, and at 3.50 eV all of them do, a spread of 0.43 eV. By axis, it is first reached at 3.50 eV along a, 3.38 eV along b and 3.07 eV along c.", "Up to 10 eV, the mean ε₂, smoothed by 0.1 eV, has a peak of 8.3 at 5.6 eV.", "Sunlight (AM1.5G) offers 2.7 mA/cm² above the band gap of 2.85 eV, of which a film 500 nm thick on a mirror, with no reflection at its front, absorbs 1.3 by direct transitions. With only the radiative loss of a perfect absorber with that gap, a film's efficiency would be 3.1%.", "Spin–orbit coupling, which is left out, narrows the least direct gap by 0.11 eV, and may move the onsets by as much.", "The remaining notes are on the crystal's structure and ground state.", "The crystal's relaxation moved far from the starting structure."]}, "run_times": {"this_property": ["HSE06 single point with band energies (18 atoms, 20 k-points, bands at 4 k-points): 16 s on 32 vCPUs (AMD EPYC).", "r²SCAN+rVV10 single point with independent-particle optics (18 atoms, 40 k-points, 20-point k-mesh for the optics, 175 bands, k·p interpolation between the k-points): 4.0 min on 4 vCPUs (Intel Xeon).", "r²SCAN+rVV10 single point with independent-particle optics (18 atoms, 40 k-points, 1 k-point for the optics, 41 empty bands): 2.2 min on 4 vCPUs (Intel Xeon).", "Together these used 34 vCPU-minutes."]}}